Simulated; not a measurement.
{"fragment": "CFO", "formula": "COF", "face": "Cu(111)", "about": "Part of a network of reactions for the thermal atomic layer deposition of Cu on itself. The slab was cut from the crystal at rev-vdW-DF2's lattice (a = 3.608 Å), and is 6.2 Å thick, with its lowest 50% of atoms held. In rev-vdW-DF2's tests of this slab with Cl, CO and an adatom, a finer k-mesh than the energies' moved an energy of adsorption by up to 0.02 eV (1.4%), a wider cell (where the site was the same) by 0.03 eV (2.2%), and more held layers by 0.04 eV (3.0%), where the percentages are of those energies' mean size.", "method": "Plane-wave PAW DFT. rev-vdW-DF2 made the structures and vibrations, from starts that learned potentials proposed, and r²SCAN+rVV10, optB88-vdW and RPBE are single points on those structures. optB88-vdW is close kin to rev-vdW-DF2, so their agreement shows little, and RPBE has no dispersion, so it binds large fragments too weakly. A star marks what is adsorbed. Each fragment is alone in its cell on a clean face, where a film that grows is crowded and rough. Energies are electronic, with no zero-point energy unless they say so. The slab is Cu64, with its lowest 32 atoms held, in a cell of 0.90 nm² by 22.5 Å, with a dipole correction. Its k-mesh is 2×2 shifted for structures and 4×4 shifted for energies, which are extrapolated from a Gaussian smearing of 0.2 eV. Each energy had a search for lower electronic states. rev-vdW-DF2's also tested for a magnet, and the other methods have spin only where it found one. Free molecules and solids were relaxed in rev-vdW-DF2 too, in cells and meshes of their own, and each method has one cutoff for them and the slab. Atoms count as bonded within 1.22 times the sum of their covalent radii plus 0.1 Å, and hollows of different stacking aren't told apart. Wavenumbers are with the slab held still, so by the reduced mass the stretch of a bond to one of its atoms is too low, by up to about half where that atom is much the lighter.", "search": "The learned potential PET-MAD relaxed 112 starts, which were made by docking it at random sites. It then tried 64 changes to the lowest. Another learned potential relaxed 144 more starts. DFT relaxed 2 of the proposed structures.", "known_errors": ["Against 9 binding energies of H, O and small molecules on Ru, Rh and Ir, derived from measurements, the mean absolute error was 0.33 eV (29% of the mean size) in rev-vdW-DF2, 0.49 (43%) in r²SCAN+rVV10, 0.33 (29%) in optB88-vdW and 0.29 (25%) in RPBE. In rev-vdW-DF2, all of them were too strong. RPBE's error is mostly that of NH₃ and two alkanes, which it binds too weakly or not at all. In rev-vdW-DF2, 7 differences between them of over 0.2 eV (0.61 on average) were 25% off, and 100% had the right sign. So rev-vdW-DF2 missed our pass mark (0.2 eV and 25%, with differences under 50% off and 85% right in sign). Trends between faces are barely tested. No measured case had a halogen, a precursor or a large ligand, or was on Mo or a compound.", "A random 75 early fragments were searched again, about three times as hard and from another seed. In rev-vdW-DF2 that found a state over 0.1 eV lower (3% of a mean formation energy) in 6 of them, by at most 0.8 eV. The larger ones among them had had about 50 to 65 starts on PET-MAD, where later ones have 112."], "first_starts_that_became_something_else_on_PET-MAD": {"CO* + F*": 29}, "formation_energy_eV": {"reaction": "H2O(g) + CH4(g) + HF(g) → CFO* + 3.5 H2(g)", "rev-vdW-DF2": 2.42, "r²SCAN+rVV10": 2.46, "optB88-vdW": 2.31, "RPBE": 3.09, "range": "0.78 eV, 30% of their mean size (0.15 eV without RPBE)", "signs": "agree"}, "in_rev-vdW-DF2": {"bonded": "O to 1 Cu; C to 1 Cu", "bonds_to_the_slab_Å": {"O1–Cu(s)": [2.16], "C2–Cu(s)": [1.93]}, "own_bonds_Å": {"O1–C2": 1.23, "C2–F3": 1.36}, "bader_charge_e": -0.5, "bader_charges_e": {"O1": -1.13, "C2": 1.25, "F3": -0.62}, "work_function_eV": {"clean": 5.02, "with_it": 5.42}, "d_band_centre_of_the_bonded_atoms_when_clean_eV": -2.44, "largest_move_of_a_slab_atom_Å": 0.1, "wavenumbers_cm-1": "31 95 99 194 263 385 668 981 1538", "poses_and_their_eV_above_it_on_the_structures_mesh": [["O to 1 Cu; C to 1 Cu", 0.0], ["O to 1 Cu; C to 1 Cu", 0.02]], "structure_Å": "O1 0.00 0.00 2.11; C2 0.60 1.05 1.86; F3 0.99 1.76 2.96; Cu(s) -0.34 -0.63 0.07; Cu(s) 0.99 1.68 0.08"}, "run_times": ["a search for a fragment's poses with the learned potential PET-MAD (67 atoms): 824 s on 16 vCPUs (Intel Xeon).", "relaxations with a learned potential, and not DFT (67 atoms): 17 s on one shared H100.", "rev-vdW-DF2 relaxation of a slab, 3 runs (64 to 67 atoms): 33 to 101 s each on 16 vCPUs (AMD EPYC).", "rev-vdW-DF2 single point on a slab, with a search for lower electronic states, 3 runs (64 to 67 atoms): 61 to 339 s each on 16 vCPUs (AMD EPYC, Intel Xeon).", "r²SCAN+rVV10 single point on a slab, with a search for lower electronic states, 2 runs (64 to 67 atoms): 156 to 496 s each on 16 vCPUs (AMD EPYC, Intel Xeon).", "optB88-vdW single point on a slab, with a search for lower electronic states, 2 runs (64 to 67 atoms): 51 to 92 s each on 16 vCPUs (AMD EPYC, Intel Xeon).", "RPBE single point on a slab, with a search for lower electronic states, 2 runs (64 to 67 atoms): 42 to 142 s each on 16 vCPUs (AMD EPYC, Intel Xeon).", "rev-vdW-DF2 force constants of an adsorbate by finite differences in the DFT code (67 atoms): 292 s on 16 vCPUs (AMD EPYC)."]}